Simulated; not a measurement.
{"formula": "FeBO3", "space_group": "Pnma", "property": "relaxed structure and formation energy", "method": {"name": "r²SCAN+U (U = 2.5 eV on Fe)", "program": "dft", "known_error": "On oxides and halides with a U in our tests, it missed measured formation enthalpies by 0.03 eV per atom and volumes by 1% on average. Its competing phases and elements may have used any of our builds. Put on one zero, their energies agreed within 0.13 meV per atom in nine of ten, but about one magnetic run in fifty ended in another state."}, "notes": ["A learned potential took the relaxation's first steps, and DFT finished it. No distortion of lower symmetry was looked for, except any that an order of spins or orbitals brings, so the crystal may be unstable against one.", "The hull is built from a list of measured and predicted phases of these elements, in the same method. Most of those were relaxed by a learned potential and then loosely by DFT, which in a few left the potential's cell as it was.", "The energies of the metals with a U, and of O₂, F₂ and Cl₂, each have a shift that is fitted to measured formation enthalpies.", "A label such as O1 counts that element's sites, in the structure's order.", "The formation energy is relative to Fe's fitted energy, α-rhombohedral B and O₂'s fitted energy.", "In our tests on oxides, the gap in r²SCAN with a U missed measured ones by 0.5 eV on average, and was about as often too wide as too narrow.", "r²SCAN+U can choose the wrong magnetic order, or give one to a crystal that really has none."], "values": {"formation_energy_eV_per_atom": -2.157, "energy_above_hull_meV_per_atom": 38, "band_gap_eV": 2.52, "gap_is_direct": true, "least_direct_gap_eV": 2.52, "density_g_per_cm3": 4.1, "volume_Å3_per_atom": 9.28, "magnetic_order": "antiferromagnetic", "kind_of_order_is_decided_in_this_method": true, "net_moment_μB_per_formula_unit": 0.0, "dimensions_of_bonding": 3, "is_polar": false, "nearest_neighbours_Å": {"B–O": 1.37, "Fe–O": 2.0}, "neighbours": {"Fe": "6 O (2 at 2.00, 2 at 2.01 and 2 at 2.09 Å) [FeO₆ octahedron, angles 84 to 96°]", "B": "3 O (1 at 1.37 and 2 at 1.38 Å)", "O1": "1 B at 1.37 Å and 2 Fe at 2.09 Å", "O2": "1 B at 1.38 Å and 2 Fe at 2.00 and 2.01 Å"}, "shortest_distances_of_other_pairs_Å": {"Fe–Fe": 3.58}, "lowest_mixture_of_other_formulas": [{"formula": "Fe3BO6", "space_group": "Pnma", "share_of_atoms": 0.667, "formation_energy_eV_per_atom": -1.946, "structure_is_from": "the Materials Project"}, {"formula": "B2O3", "space_group": "P3_121", "share_of_atoms": 0.333, "formation_energy_eV_per_atom": -2.632, "structure_is_from": "the Materials Project"}], "energy_above_that_mixture_meV_per_atom": 18}, "measured": ["Measured on FeBO3 (trigonal, R-3c): density 4.28 g/cm³ (298 K, X-ray density).", "Measured on FeBO3 (R-3c): volume 8.95 Å³/atom (diffraction)."], "structure": {"cell": {"a": 5.654, "b": 7.479, "c": 4.39}, "sites": [["Fe", "4a", 0, 0, 0], ["B", "4c", 0.1303, 0.25, 0.4954], ["O", "4c", 0.0373, 0.25, 0.2081], ["O", "8d", 0.1854, 0.0926, 0.6444]], "relaxed_in": "r²SCAN+U (U = 2.5 eV on Fe)", "before_relaxation": {"source": "a calculated one from the Open Quantum Materials Database", "space_group": "Pnma", "cell": {"a": 5.592, "b": 7.474, "c": 4.416}, "sites": [["Fe", "4a", 0, 0, 0], ["B", "4c", 0.1286, 0.25, 0.4936], ["O", "4c", 0.0349, 0.25, 0.2066], ["O", "8d", 0.183, 0.0923, 0.6438]]}}, "notes_on_the_results": {"notes": ["Through its 6 O, Fe shares corners with 6 Fe (Fe–O–Fe 126 to 127°) and 6 B. Through its 3 O, B shares corners with 6 Fe.", "The crystal lies 38 meV per atom above another structure of this formula, a measured one (COD 1511131) in space group R-3c. That structure has a formation energy of −2.195 eV per atom and 9.1 Å³ per atom, and is listed with 10 atoms in its primitive cell. On its own mesh of k-points, that structure's gap is 2.6 eV in r²SCAN+U (a full calculation may find another magnetic order, and a gap that differs by about 1 eV).", "Occupations of the d shells' natural orbitals, out of 1 for each spin, with U = 2.5 eV on Fe: Fe, majority 1.00 × 3, 0.99 × 2 and minority 0.25, 0.24, 0.11, 0.08, 0.05.", "The band gap is direct, at the zone-boundary point k = (0, 0.5, 0.5). Here k is in the reciprocal axes of the conventional cell."]}, "run_times": {"relaxation_and_ground_state": ["The learned potential PET-OMat, first guess at the structure, which DFT may not use (20 atoms): 7 s on 4 vCPUs (AMD EPYC).", "r²SCAN+U single point, 17 runs: from 9 s (20 atoms, 48 k-points, light settings) to 32 s (40 atoms, 24 k-points, spin-polarised, light settings) on 4 vCPUs (AMD EPYC), summing to 5.5 min.", "r²SCAN+U single point, 9 runs (spin-polarised): from 8 s (20 atoms, 48 k-points, light settings) to 15 s (20 atoms, 210 k-points) on 16 vCPUs (AMD EPYC), summing to 95 s.", "r²SCAN+U relaxation, 2 runs (20 atoms, 48 k-points, spin-polarised, 6 steps): 13 to 14 s each on 16 vCPUs (AMD EPYC).", "r²SCAN+U single point with band energies, 2 runs (20 atoms, 210 k-points, spin-polarised): 21 s (bands at 32 k-points) and 30 s (bands at 123 k-points) on 16 vCPUs (AMD EPYC).", "Together these used 69 vCPU-minutes."]}}